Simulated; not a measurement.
{"formula": "LaMg", "space_group": "Pm-3m", "property": "the formation energy and the cohesive energy", "method": {"name": "the RPA on formation and cohesion, starting from the crystal as relaxed in r²SCAN", "program": "VASP 6.6.1", "as_run": ["VASP calculated the energy by the RPA, with exact exchange, on r²SCAN's orbitals, for the structure that r²SCAN relaxed, and moved no atom."], "by_quantity": ["formation energy: RPA"], "in_general": "Exact exchange plus correlation in the random-phase approximation (RPA), on r²SCAN's orbitals, for the relaxed crystal, its elements and most free atoms, without vibrations. It takes metals and magnets. In our tests it missed 41 measured formation enthalpies by 0.05 eV per atom on average, and r²SCAN by 0.07. Twelve light insulators' cohesive energies were 0.1 to 0.4 eV per atom below the measurements in Goldzak et al. (2022). VASP gives the exchange and correlation energies. In a second check, our DFT code repeats them for the crystal and most elements, but no free atom. Our own scripts combine and extrapolate runs with several cutoffs, k-meshes, boxes and frozen cores.", "caveats": ["The error is judged from the changes with the k-mesh and from tests against a second program. It leaves out the RPA's own error.", "The RPA's orbitals, r²SCAN's and not PBEsol's, were chosen here partly because they matched measured energies and volumes slightly better, in tests that may have included this crystal."]}, "notes": ["VASP calculated the energy by the RPA, with exact exchange, on r²SCAN's orbitals, for the structure that r²SCAN relaxed, and moved no atom.", "The error is judged from the changes with the k-mesh and from tests against a second program. It leaves out the RPA's own error. Between two forms of one formula the elements cancel, which usually leaves an error of 0.01 to 0.025 eV per atom. The calculations went as far as 216 k-points for LaMg."], "values": {"formation_energy_by_the_RPA_in_eV_per_atom": -0.15, "cohesive_energy_by_the_RPA_in_eV_per_atom": null}, "structure": {"cell": {"a": 3.98}, "sites": [["La", "1a", 0, 0, 0], ["Mg", "1b", 0.5, 0.5, 0.5]], "relaxed_in": "r²SCAN", "starting_structure": "a measured one from the Crystallography Open Database"}, "notes_on_the_results": {"notes": ["Formation energy by the RPA: −0.15 ± 0.03 eV per atom, from double hcp La (space group P6_3/mmc) and hcp Mg (space group P6_3/mmc), whose energies were found beforehand. Solid La and Mg are as r²SCAN+rVV10 relaxed them.", "r²SCAN itself gives a formation energy of −0.125 eV per atom.", "There is no cohesive energy by the RPA, since this set-up has no energy for a free atom of La. r²SCAN itself gives a cohesive energy of 2.95 eV per atom."], "on_the_method": {"uncertainty_of_the_calculation": {"formation energy": "0.03 eV per atom"}}}, "run_times": {"this_calculation": ["Choice of k-meshes: 3 s on 4 vCPUs (AMD EPYC).", "VASP, r²SCAN ground state (2 atoms, 18×18×18 k-mesh): 68 s on 16 vCPUs (AMD EPYC).", "VASP, RPA@r²SCAN total energy with its ground state (2 atoms, 4×4×4 k-mesh, 540 eV cutoff, all bands, 360 eV response cutoff): 15 min on 32 vCPUs (AMD EPYC).", "VASP, RPA@r²SCAN total energy at reduced cutoffs with its ground state, 3 runs (2 atoms, 400 eV cutoff, bands to 140 eV, 95 eV response cutoff): from 40 s (4×4×4 k-mesh) to 2.2 min (6×6×6 k-mesh) on 16 vCPUs (AMD EPYC), summing to 3.9 min.", "Together these used 9.3 vCPU-hours."]}}